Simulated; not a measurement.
{"formula": "Pt2Ge", "space_group": "P-62m", "property": "relaxed structure and ground state", "method": {"name": "optB86b-vdW", "program": "VASP 6.6.1", "in_general": "The crystal is relaxed with density functional theory in VASP, a plane-wave PAW code, using optB86b-vdW, a nonlocal van der Waals functional, with spin. DFT starts from a learned potential's guess (PET-MAD or PET-OMat) where that lies near the starting structure, and from the starting structure too where the guess goes far. A few collinear magnetic orders are tried wherever a moment survives, and the relaxation keeps the starting symmetry unless such an order lowers it. All this is at 0 K, for perfectly ordered crystals, without zero-point energy, spin–orbit coupling or a Hubbard U. VASP gives the energies, forces and stresses, and our own optimiser moves the atoms and the cell, with the stress corrected for the finite cutoff."}, "values": {"volume_Å3_per_atom": 15.54, "density_g_per_cm3": 16.48, "formation_energy_eV_per_atom": -0.346, "band_gap_eV": 0.0, "magnetic_order": "none"}, "structure": {"cell": {"a": 6.796, "c": 3.497}, "sites": [["Pt", "3f", 0.3775, 0, 0], ["Pt", "3g", 0.7153, 0, 0.5], ["Ge", "1a", 0, 0, 0], ["Ge", "2d", "1/3", "2/3", 0.5]], "relaxed_in": "optB86b-vdW", "starting_structure": "a calculated one from the Materials Project", "before_relaxation": {"space_group": "P-62m", "cell": {"a": 6.744, "c": 3.541}, "sites": [["Pt", "3f", 0.3782, 0, 0], ["Pt", "3g", 0.7169, 0, 0.5], ["Ge", "1a", 0, 0, 0], ["Ge", "2d", "1/3", "2/3", 0.5]]}}, "notes_on_the_results": {"notes": ["Relaxed Pt₂Ge: space group P-62m, 9 atoms in the primitive cell, 15.54 Å³ per atom, 16.48 g/cm³", "Neighbours: Pt1 has 5 Ge (1 at 2.57 and 4 at 2.76 Å) and 6 Pt (2 at 2.89 and 4 at 2.90 Å). Pt2 has 4 Ge (2 at 2.45 and 2 at 2.61 Å) and 6 Pt (2 at 2.89 and 4 at 2.90 Å). Ge1 has 9 Pt (3 at 2.57 and 6 at 2.61 Å) [tricapped trigonal prism]. Ge2 has 9 Pt (3 at 2.45 and 6 at 2.76 Å). The shortest Ge–Ge distance is 3.50 Å.", "Formation energy: −0.346 eV per atom, from fcc Pt (space group Fm-3m) and Ge (space group Fd-3m).", "Magnetism: no moments. No lower state came from starting with parallel spins.", "Band gap (optB86b-vdW): none, so it is a metal. Its electrons could fill whole bands, but these overlap the next by at least 1.33 eV. The density of states at the Fermi level, averaged over about 0.1 eV, is 0.20 per eV per atom."]}, "run_times": {"this_calculation": ["VASP, optB86b-vdW single point, 4 runs (9 atoms): from 51 s (225 k-points, light settings) to 90 s (225 k-points, spin-polarised, light settings) on 16 vCPUs, summing to 5.3 min.", "The learned potential PET-OMat, finite-difference Hessian to precondition DFT's relaxation (9 atoms): 7 s on 4 vCPUs (AMD EPYC).", "VASP, optB86b-vdW relaxation (9 atoms, 200 k-points, 4 steps): 3.6 min on 16 vCPUs (AMD EPYC).", "VASP, optB86b-vdW single point with band energies (9 atoms, 396 k-points, bands at 98 k-points): 2.8 min on 16 vCPUs (AMD EPYC).", "Together these used 3.1 vCPU-hours."]}}